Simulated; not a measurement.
{"formula": "OsO3F2", "space_group": "P2_1/c", "property": "infrared spectrum", "method": {"name": "r²SCAN+rVV10, from the harmonic vibrations at Γ and the Born charges, with the response to a field in r²SCAN", "program": "dft", "known_error": "In our tests of r²SCAN on 200 measured infrared and Raman lines of 41 crystals, half of the frequencies were within 1.6% and nine in ten within 7%, soft ones worst, but no intensity was compared with a measurement."}, "notes": ["By symmetry, the optical modes are 18Ag + 18Bg, seen in Raman spectra alone; and 17Au + 16Bu, seen in infrared spectra alone.", "Only a few kinds of bond are examined in naming a mode's motion, so it may also stretch others.", "The lines are at their harmonic, transverse frequencies. Stability away from Γ wasn't calculated. Intensities are areas, averaged over directions and for a mole of the formula as it's written. A relative one has the largest as 100, and is null where symmetry forbids the line. Brackets give the direction of the field that is absorbed. Only the main shares of the kinetic energy are given.", "The values leave out spin–orbit coupling.", "The remaining notes are on the crystal's structure and ground state.", "The gap in r²SCAN+rVV10 is typically 20 to 30% too narrow, by our tests."], "caution": "Some of these results are doubtful; see the notes after them.", "values": {"infrared_active_lines": 33, "strongest_line_cm-1": 993, "its_intensity_km_per_mol": 321, "total_intensity_km_per_mol": 1491, "highest_polar_longitudinal_frequency_cm-1": 1035, "lines": [{"frequency_cm-1": 38, "symmetry": "Ag", "relative_intensity": null, "raman_active": true, "kinetic_energy": "Os 70%, O 18%", "motion": "shifts OsO₃ groups"}, {"frequency_cm-1": 48, "symmetry": "Bg", "relative_intensity": null, "raman_active": true, "kinetic_energy": "Os 69%, O 16%, F 15%", "motion": "shifts OsO₃ groups"}, {"frequency_cm-1": 53, "symmetry": "Au (∥ b)", "relative_intensity": 0, "raman_active": false, "kinetic_energy": "Os 60%, O 32%", "motion": "shifts OsO₃ groups"}, {"frequency_cm-1": 54, "symmetry": "Bg", "relative_intensity": null, "raman_active": true, "kinetic_energy": "Os 70%, O 19%", "motion": "shifts OsO₃ groups"}, {"frequency_cm-1": 72, "symmetry": "Ag", "relative_intensity": null, "raman_active": true, "kinetic_energy": "Os 69%, O 25%", "motion": "shifts OsO₃ groups"}, {"frequency_cm-1": 88, "symmetry": "Au (∥ b)", "relative_intensity": 5, "raman_active": false, "kinetic_energy": "F 51%, Os 29%, O 21%"}, {"frequency_cm-1": 88, "symmetry": "Bu (⊥ b)", "relative_intensity": 0, "raman_active": false, "kinetic_energy": "Os 67%, O 26%", "motion": "shifts OsO₃ groups"}, {"frequency_cm-1": 97, "symmetry": "Ag", "relative_intensity": null, "raman_active": true, "kinetic_energy": "F 61%, O 23%, Os 16%"}, {"frequency_cm-1": 100, "symmetry": "Bg", "relative_intensity": null, "raman_active": true, "kinetic_energy": "Os 67%, O 27%", "motion": "shifts OsO₃ groups"}, {"frequency_cm-1": 106, "symmetry": "Au (∥ b)", "relative_intensity": 3, "raman_active": false, "kinetic_energy": "O 58%, F 33%", "motion": "turns OsO₃ groups"}, {"frequency_cm-1": 129, "symmetry": "Ag", "relative_intensity": null, "raman_active": true, "kinetic_energy": "O 48%, F 33%, Os 20%"}, {"frequency_cm-1": 137, "symmetry": "Bu (⊥ b)", "relative_intensity": 4, "raman_active": false, "kinetic_energy": "F 77%, O 22%"}, {"frequency_cm-1": 142, "symmetry": "Bg", "relative_intensity": null, "raman_active": true, "kinetic_energy": "F 68%, O 28%"}, {"frequency_cm-1": 146, "symmetry": "Au (∥ b)", "relative_intensity": 28, "raman_active": false, "kinetic_energy": "O 70%, F 21%", "motion": "turns OsO₃ groups"}, {"frequency_cm-1": 153, "symmetry": "Au (∥ b)", "relative_intensity": 10, "raman_active": false, "kinetic_energy": "Os 45%, O 33%, F 22%", "motion": "shifts OsO₃ groups"}, {"frequency_cm-1": 156, "symmetry": "Ag", "relative_intensity": null, "raman_active": true, "kinetic_energy": "O 47%, Os 41%"}, {"frequency_cm-1": 160, "symmetry": "Bu (⊥ b)", "relative_intensity": 1, "raman_active": false, "kinetic_energy": "O 64%, F 33%", "motion": "turns OsO₃ groups"}, {"frequency_cm-1": 168, "symmetry": "Ag", "relative_intensity": null, "raman_active": true, "kinetic_energy": "O 73%, F 23%", "motion": "turns OsO₃ groups"}, {"frequency_cm-1": 175, "symmetry": "Bg", "relative_intensity": null, "raman_active": true, "kinetic_energy": "O 52%, F 48%"}, {"frequency_cm-1": 183, "symmetry": "Bu (⊥ b)", "relative_intensity": 1, "raman_active": false, "kinetic_energy": "O 79%", "motion": "turns OsO₃ groups"}, {"frequency_cm-1": 184, "symmetry": "Bg", "relative_intensity": null, "raman_active": true, "kinetic_energy": "O 85%", "motion": "turns OsO₃ groups"}, {"frequency_cm-1": 207, "symmetry": "Bu (⊥ b)", "relative_intensity": 14, "raman_active": false, "kinetic_energy": "O 65%, F 31%", "motion": "turns OsO₃ groups"}, {"frequency_cm-1": 216, "symmetry": "Ag", "relative_intensity": null, "raman_active": true, "kinetic_energy": "F 58%, O 30%"}, {"frequency_cm-1": 222, "symmetry": "Au (∥ b)", "relative_intensity": 12, "raman_active": false, "kinetic_energy": "F 51%, O 37%"}, {"frequency_cm-1": 231, "symmetry": "Bg", "relative_intensity": null, "raman_active": true, "kinetic_energy": "O 56%, F 41%", "motion": "turns OsO₃ groups"}, {"frequency_cm-1": 253, "symmetry": "Ag", "relative_intensity": null, "raman_active": true, "kinetic_energy": "F 68%, O 22%"}, {"frequency_cm-1": 254, "symmetry": "Au (∥ b)", "relative_intensity": 3, "raman_active": false, "kinetic_energy": "F 68%, O 24%"}, {"frequency_cm-1": 270, "symmetry": "Au (∥ b)", "relative_intensity": 3, "raman_active": false, "kinetic_energy": "F 62%, O 31%"}, {"frequency_cm-1": 281, "symmetry": "Ag", "relative_intensity": null, "raman_active": true, "kinetic_energy": "F 59%, O 34%"}, {"frequency_cm-1": 282, "symmetry": "Bu (⊥ b)", "relative_intensity": 15, "raman_active": false, "kinetic_energy": "F 60%, O 26%"}, {"frequency_cm-1": 299, "symmetry": "Bg", "relative_intensity": null, "raman_active": true, "kinetic_energy": "F 48%, O 42%"}, {"frequency_cm-1": 311, "symmetry": "Bu (⊥ b)", "relative_intensity": 6, "raman_active": false, "kinetic_energy": "F 74%, O 17%"}, {"frequency_cm-1": 320, "symmetry": "Bg", "relative_intensity": null, "raman_active": true, "kinetic_energy": "F 80%"}, {"frequency_cm-1": 332, "symmetry": "Au (∥ b)", "relative_intensity": 5, "raman_active": false, "kinetic_energy": "F 68%, O 30%"}, {"frequency_cm-1": 335, "symmetry": "Ag", "relative_intensity": null, "raman_active": true, "kinetic_energy": "F 66%, O 32%"}, {"frequency_cm-1": 358, "symmetry": "Bu (⊥ b)", "relative_intensity": 6, "raman_active": false, "kinetic_energy": "F 70%, O 20%"}, {"frequency_cm-1": 363, "symmetry": "Bg", "relative_intensity": null, "raman_active": true, "kinetic_energy": "F 67%, O 23%"}, {"frequency_cm-1": 391, "symmetry": "Bu (⊥ b)", "relative_intensity": 6, "raman_active": false, "kinetic_energy": "O 87%", "motion": "bends OsO₃ groups"}, {"frequency_cm-1": 394, "symmetry": "Au (∥ b)", "relative_intensity": 0, "raman_active": false, "kinetic_energy": "O 80%", "motion": "bends OsO₃ groups"}, {"frequency_cm-1": 398, "symmetry": "Au (∥ b)", "relative_intensity": 3, "raman_active": false, "kinetic_energy": "O 83%", "motion": "bends OsO₃ groups"}, {"frequency_cm-1": 400, "symmetry": "Bg", "relative_intensity": null, "raman_active": true, "kinetic_energy": "O 91%", "motion": "bends OsO₃ groups"}, {"frequency_cm-1": 400, "symmetry": "Ag", "relative_intensity": null, "raman_active": true, "kinetic_energy": "O 91%", "motion": "bends OsO₃ groups"}, {"frequency_cm-1": 404, "symmetry": "Ag", "relative_intensity": null, "raman_active": true, "kinetic_energy": "O 69%, F 27%", "motion": "bends OsO₃ groups"}, {"frequency_cm-1": 408, "symmetry": "Bu (⊥ b)", "relative_intensity": 0, "raman_active": false, "kinetic_energy": "O 91%", "motion": "bends OsO₃ groups"}, {"frequency_cm-1": 409, "symmetry": "Bg", "relative_intensity": null, "raman_active": true, "kinetic_energy": "O 93%", "motion": "bends OsO₃ groups"}, {"frequency_cm-1": 412, "symmetry": "Ag", "relative_intensity": null, "raman_active": true, "kinetic_energy": "O 77%, F 18%", "motion": "bends OsO₃ groups"}, {"frequency_cm-1": 413, "symmetry": "Au (∥ b)", "relative_intensity": 1, "raman_active": false, "kinetic_energy": "O 74%, F 21%", "motion": "bends OsO₃ groups"}, {"frequency_cm-1": 415, "symmetry": "Bu (⊥ b)", "relative_intensity": 5, "raman_active": false, "kinetic_energy": "O 76%, F 18%", "motion": "bends OsO₃ groups"}, {"frequency_cm-1": 419, "symmetry": "Bg", "relative_intensity": null, "raman_active": true, "kinetic_energy": "O 78%, F 17%", "motion": "bends OsO₃ groups"}, {"frequency_cm-1": 443, "symmetry": "Ag", "relative_intensity": null, "raman_active": true, "kinetic_energy": "F 65%, O 34%", "motion": "stretches Os–F"}, {"frequency_cm-1": 444, "symmetry": "Au (∥ b)", "relative_intensity": 16, "raman_active": false, "kinetic_energy": "F 66%, O 33%", "motion": "stretches Os–F"}, {"frequency_cm-1": 469, "symmetry": "Bu (⊥ b)", "relative_intensity": 44, "raman_active": false, "kinetic_energy": "F 87%", "motion": "stretches Os–F"}, {"frequency_cm-1": 498, "symmetry": "Bg", "relative_intensity": null, "raman_active": true, "kinetic_energy": "F 93%", "motion": "stretches Os–F"}, {"frequency_cm-1": 611, "symmetry": "Ag", "relative_intensity": null, "raman_active": true, "kinetic_energy": "F 90%", "motion": "stretches Os–F"}, {"frequency_cm-1": 613, "symmetry": "Au (∥ b)", "relative_intensity": 6, "raman_active": false, "kinetic_energy": "F 91%", "motion": "stretches Os–F"}, {"frequency_cm-1": 624, "symmetry": "Bg", "relative_intensity": null, "raman_active": true, "kinetic_energy": "F 91%", "motion": "stretches Os–F"}, {"frequency_cm-1": 628, "symmetry": "Bu (⊥ b)", "relative_intensity": 61, "raman_active": false, "kinetic_energy": "F 91%", "motion": "stretches Os–F"}, {"frequency_cm-1": 993, "symmetry": "Au (∥ b)", "relative_intensity": 100, "raman_active": false, "kinetic_energy": "O 91%", "motion": "stretches Os–O antisymmetrically"}, {"frequency_cm-1": 994, "symmetry": "Bu (⊥ b)", "relative_intensity": 81, "raman_active": false, "kinetic_energy": "O 91%", "motion": "stretches Os–O antisymmetrically"}, {"frequency_cm-1": 996, "symmetry": "Ag", "relative_intensity": null, "raman_active": true, "kinetic_energy": "O 91%", "motion": "stretches Os–O antisymmetrically"}, {"frequency_cm-1": 999, "symmetry": "Bu (⊥ b)", "relative_intensity": 4, "raman_active": false, "kinetic_energy": "O 91%", "motion": "stretches Os–O antisymmetrically"}, {"frequency_cm-1": 1002, "symmetry": "Bg", "relative_intensity": null, "raman_active": true, "kinetic_energy": "O 90%", "motion": "stretches Os–O antisymmetrically"}, {"frequency_cm-1": 1007, "symmetry": "Ag", "relative_intensity": null, "raman_active": true, "kinetic_energy": "O 90%", "motion": "stretches Os–O antisymmetrically"}, {"frequency_cm-1": 1011, "symmetry": "Au (∥ b)", "relative_intensity": 0, "raman_active": false, "kinetic_energy": "O 91%", "motion": "stretches Os–O antisymmetrically"}, {"frequency_cm-1": 1013, "symmetry": "Bg", "relative_intensity": null, "raman_active": true, "kinetic_energy": "O 90%", "motion": "stretches Os–O antisymmetrically"}, {"frequency_cm-1": 1027, "symmetry": "Bu (⊥ b)", "relative_intensity": 21, "raman_active": false, "kinetic_energy": "O 96%", "motion": "stretches Os–O symmetrically"}, {"frequency_cm-1": 1029, "symmetry": "Bg", "relative_intensity": null, "raman_active": true, "kinetic_energy": "O 96%", "motion": "stretches Os–O symmetrically"}, {"frequency_cm-1": 1029, "symmetry": "Ag", "relative_intensity": null, "raman_active": true, "kinetic_energy": "O 96%", "motion": "stretches Os–O symmetrically"}, {"frequency_cm-1": 1032, "symmetry": "Au (∥ b)", "relative_intensity": 0, "raman_active": false, "kinetic_energy": "O 96%", "motion": "stretches Os–O symmetrically"}]}, "structure": {"cell": {"a": 5.323, "b": 4.856, "c": 11.942, "beta": 98.97}, "sites": [["Os", "4e", 0.1982, 0.2219, 0.3664], ["O", "4e", 0.2453, 0.096, 0.9878], ["O", "4e", 0.3401, 0.581, 0.9044], ["O", "4e", 0.4033, 0.1305, 0.7903], ["F", "4e", 0.0481, 0.043, 0.2082], ["F", "4e", 0.1305, 0.6069, 0.1134]], "relaxed_in": "r²SCAN+rVV10", "starting_structure": "a calculated one from the Materials Project"}, "ground_state": {"method": "r²SCAN+rVV10", "program": "dft", "energy_above_hull_meV_per_atom": 0, "magnetic_order": "none"}, "notes_on_the_results": {"notes": ["The second strongest line, at 994 cm⁻¹, is 81% as strong as the strongest, so a small error could make them change places.", "The Born charges, as means over directions and each element's atoms, are 4.45 for Os, −0.74 for O and −1.12 for F. A line's dipole needn't follow from the mean Born charges, since their principal values run from −1.78 to −0.22 for O and from −2.87 to −0.45 for F."]}, "run_times": {"this_property": ["r²SCAN+rVV10 finite-difference Γ-point phonons with their ground state (24 atoms, 50 k-points): 2.5 min on 16 vCPUs (Intel Xeon).", "r²SCAN DFPT permittivity and Born charges with their ground state (24 atoms, 50 k-points, further k-points of its own for the field's response): 25 s on 16 vCPUs (AMD EPYC).", "Together these used 47 vCPU-minutes."]}}